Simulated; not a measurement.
{"property": "formation energy and charge levels of a defect in a 2D semiconductor or insulator", "host": "monolayer SnS (puckered)", "formula": "SnS", "defect": "an adatom of Au", "symbol": "Au_ad", "series": ["Adatoms on monolayer SnS, with what is put in changing", "Monolayers with Au as an adatom, with the host changing"], "method": "Plane-wave PAW DFT in our DFT code, on a free-standing monolayer that repeats only in its plane, with no symmetry and no vibrations. r²SCAN+rVV10 made 92 rough relaxations in a cell of 48 sites at one k-point, from different sites, remade bonds, random moves and net spins, and from the lowest neutral shapes among 120 relaxations in the learned potential PET-MAD and in another. r²SCAN+rVV10 relaxed the lowest few at each charge in the main cell of 100 sites at Γ, and HSE06, which has no dispersion here, relaxed the lowest few of those, and each charge's shape at the next. r²SCAN+rVV10 also tried HSE06's lowest. rev-vdW-DF2 relaxed only r²SCAN+rVV10's lowest, or failing that HSE06's. Each of these three functionals has its own lattice, which is held. Forces were brought under 0.025 eV/Å. The charges from −2 to +2 were tried. The screened hybrid is a single point on HSE06's structure. It is r²SCAN with a share of exact exchange that follows the sheet's calculated screening, from 10% at short range to 100% at long range. Spin–orbit coupling is only in the values that name it, which are single points with any moment along the normal. Each listed charge's lowest state in the main cell was tested by our DFT code's search for lower electronic states. A charged cell is corrected to a lone defect by our own form of the dielectric-slab correction (after Komsa and others, Phys. Rev. X 4, 031044), with r²SCAN+rVV10's static polarisabilities and the far atoms' potentials.", "lab_check_and_known_error": "This kind missed its lab check for levels, sites and ionisation energies, and passed it for the type of doping. The levels were measured by tunnelling in Mo and W dichalcogenides on substrates, while these sheets are free, and are themselves uncertain by 0.1 to 0.35 eV. With spin–orbit shifts added, HSE06's one-electron levels missed 21 measured depths by 0.30 eV on average (14% of the gap, against a mark of 10%), mostly by being shallower, and ordered 87% of clearly different pairs rightly. Its charge transition levels missed 12 by 0.29 eV (15%), the screened hybrid's by 0.27 (14%), and both ordered only 55% rightly. HSE06 had the measured type of doping in 24 of 26 cases, and the site, shape or spin in 10 of 14, some of them measured on thicker crystals, and two hosts' ionisation energies missed by 3% on average. Before doubtful measurements were set aside those were 25 of 29, 10 of 15 and, for three hosts, 6%. No formation energy was checked against a measurement. In r²SCAN+rVV10, and mostly in Mo and W dichalcogenides, a cell about twice as large moved formation energies and levels by 0.02 eV on average (under 1% of the mean energy or gap), though a shallow carrier's can move by 0.2. In that functional VASP repeated 49 formation energies to 0.02 eV on average (0.7% of their mean size), and 99 levels to under 0.01 eV (0.3% of the gap). In 59 cases from across this kind, a search with three times the starts found an HSE06 state that was over 0.1 eV lower (4% of a typical gap) at 10 of 195 charges, by up to 0.85 eV, though at none in a Mo or W dichalcogenide.", "definitions": "A defect counts as named while its guests stay near their sites and no other atom leaves its own by most of a bond. Other defects of the same atoms, such as swaps, weren't searched in full. Charge transition levels are thermodynamic, between the lowest shapes and spins found at each charge, and include the weakly screened energy of charging a sheet in vacuum. Of the band gaps, only the screened hybrid's and G₀W₀'s have that energy too, so a level just beyond another method's edge (a negative depth) can be inside a free sheet's gap. The screened hybrid's depths can be a few tenths of an eV too large, as its gap is mostly wider than G₀W₀'s and lacks spin–orbit coupling. A substrate or a dielectric would narrow the gap, and make donors and acceptors shallower. A carrier spreads over the cell if its mean weight on the outer half of the atoms is over 60% of that on all. A charge that is only such a carrier isn't counted, and a method that doesn't hold a charge has no value for its levels. A defect that is positive at mid-gap acts as a donor, and one that is negative as an acceptor, while a neutral one may still be a deep trap. There two charges are given where a level lies within 0.1 eV, and a neutral defect's spread carrier counts as given up. The screening length is 2π times the in-plane polarisability. One-electron levels are Kohn–Sham eigenvalues above that method's valence band, aligned by the far atoms with no charge correction. They're among the ten bands on either side of the last filled one, less those that spread over the cell. Without spin or spin–orbit coupling each holds two electrons. HSE06's solid reservoirs have r²SCAN+rVV10's cells, which are scaled to its own minimum unless they hold layers, chains or molecules. In a limit that is rich in one of the host's elements, the monolayer sets the other's, and no further compound is considered. A method in which the monolayer is unstable against its elements has no such limits. Heights count from the bent sheet, and nearest atoms are in Å from the defect's middle, with z along the normal. Moments are Hirshfeld's. A small v is a vacancy.", "notes": ["Au_ad(-1) is counted, in r²SCAN+rVV10 and the runs that start from it, with another shape. There: One Au lies 2.22 Å beyond the sheet's outer plane of atoms, bridging two atoms, with 2 Sn at 2.71 and 2.87 Å.", "Au_ad(-1) bends or strains the whole cell, so its energy depends on the cell's size.", "At the charge +2, r²SCAN+rVV10 didn't hold a further hole at the defect.", "At the charge -2, r²SCAN+rVV10 didn't hold a further electron at the defect."], "host_values": {"lattice_constants_Å": {"HSE06": [3.965, 4.439], "r²SCAN+rVV10": [3.959, 4.353], "rev-vdW-DF2": [4.053, 4.243]}, "bonds_in_HSE06_Å": {"Sn–S": [2.57, 2.66]}, "band_gap_eV": {"HSE06": 2.23, "screened hybrid": 3.08, "r²SCAN+rVV10": 1.87, "rev-vdW-DF2": 1.51, "r²SCAN+rVV10 with spin–orbit coupling": 1.79, "G₀W₀ from r²SCAN, on HSE06's structure": 3.07}, "valence_band_from_the_vacuum_eV": {"HSE06": -5.21, "screened hybrid": -5.67, "r²SCAN+rVV10": -4.95, "rev-vdW-DF2": -4.79, "r²SCAN+rVV10 with spin–orbit coupling": -4.96}, "static_screening_length_in_r²SCAN+rVV10_Å": 79.6, "carriers_trapped_by_the_perfect_sheet": {"about": "In the same cells and methods, the sheet with no defect was searched for a pair of holes or of electrons that traps itself, from joined atoms and broken bonds, and in HSE06 for a single carrier, from a few distortions. A positive depth means that they are lower trapped than in the band, and a negative one that the state is metastable. No barrier to trapping was calculated, and none of this was checked against a measurement.", "states": [{"carriers": "an electron", "structure_in_HSE06": "Of the host's atoms, these have drawn together: S–Sn from 3.37 to 2.67 Å. Of the host's atoms, these have drawn apart: S–Sn from 2.66 to 3.12 Å, S–Sn from 2.66 to 3.15 Å and S–Sn from 2.66 to 3.26 Å. The sheet bends by 0.3 Å across the cell. The largest moment is 0.31 μB, on Sn.", "transition": "(0/-1)", "below_the_conduction_band_eV": {"HSE06": -0.44, "screened hybrid": -0.01}}, {"carriers": "two electrons", "structure_in_HSE06": "Of the host's atoms, these have drawn together: S–Sn from 3.37 to 2.61 Å, S–Sn from 3.37 to 2.69 Å, S–Sn from 3.37 to 2.75 Å and Sn–Sn from 4.16 to 3.01 Å. Of the host's atoms, these have drawn apart: S–Sn from 2.66 to 3.18 Å, S–Sn from 2.66 to 3.24 Å and S–Sn from 2.66 to 3.52 Å. The sheet bends by 0.4 Å across the cell.", "transition": "(0/-2)", "below_the_conduction_band_eV": {"HSE06": -0.16, "screened hybrid": 0.28, "r²SCAN+rVV10": -0.3}}, {"carriers": "a hole", "structure_in_HSE06": "No bond is made or broken. The sheet bends by 0.2 Å across the cell. The largest moment is 0.32 μB, on Sn.", "transition": "(+1/0)", "above_the_valence_band_eV": {"HSE06": -0.15, "screened hybrid": 0.23}}, {"carriers": "two holes", "structure_in_HSE06": "Of the host's atoms, these have drawn together: S–Sn from 3.37 to 2.60 Å (×2). Of the host's atoms, these have drawn apart: S–Sn from 2.66 to 3.47 Å (×2). The sheet bends by 0.5 Å across the cell.", "transition": "(+2/0)", "above_the_valence_band_eV": {"HSE06": -0.08, "screened hybrid": 0.26, "r²SCAN+rVV10": -0.36}}]}, "formation_energy_eV_per_formula_unit": {"HSE06": -0.82, "r²SCAN+rVV10": -0.77, "rev-vdW-DF2": -0.83}}, "formation_energy_when_neutral_eV": {"from fcc Au": {"HSE06": 1.67, "r²SCAN+rVV10": 1.91, "rev-vdW-DF2": 1.77}}, "energy_released_as_the_free_neutral_atom_joins_the_sheet_eV": {"HSE06": 1.25, "r²SCAN+rVV10": 1.91, "rev-vdW-DF2": 1.6}, "charge_with_the_Fermi_level_at_mid_gap": {"HSE06": "+1 or 0", "screened hybrid": "+1 or 0", "r²SCAN+rVV10": "0", "rev-vdW-DF2": "-1"}, "charges_stable_within_the_gap": {"HSE06": [1, 0, -1], "screened hybrid": [1, 0, -1]}, "charge_transition_levels": [{"transition": "(+1/0)", "from_the_vacuum_eV": {"HSE06": -4.06, "screened hybrid": -4.19, "r²SCAN+rVV10": -4.23, "rev-vdW-DF2": -4.36, "r²SCAN+rVV10 with spin–orbit coupling": -4.23}, "above_the_valence_band_eV": {"HSE06": 1.15, "screened hybrid": 1.48, "r²SCAN+rVV10": 0.73, "rev-vdW-DF2": 0.43, "r²SCAN+rVV10 with spin–orbit coupling": 0.73}, "below_the_conduction_band_eV": {"HSE06": 1.08, "screened hybrid": 1.6, "r²SCAN+rVV10": 1.14, "rev-vdW-DF2": 1.08, "r²SCAN+rVV10 with spin–orbit coupling": 1.05}}, {"transition": "(0/-1)", "caution": "Some of these results are doubtful; see the notes after them.", "from_the_vacuum_eV": {"HSE06": -3.9, "screened hybrid": -3.97, "r²SCAN+rVV10": -3.84, "rev-vdW-DF2": -4.17, "r²SCAN+rVV10 with spin–orbit coupling": -3.79}, "above_the_valence_band_eV": {"HSE06": 1.31, "screened hybrid": 1.7, "r²SCAN+rVV10": 1.11, "rev-vdW-DF2": 0.62, "r²SCAN+rVV10 with spin–orbit coupling": 1.17}, "below_the_conduction_band_eV": {"HSE06": 0.92, "screened hybrid": 1.38, "r²SCAN+rVV10": 0.76, "rev-vdW-DF2": 0.88, "r²SCAN+rVV10 with spin–orbit coupling": 0.62}, "notes_on_the_results": {"caution": ["At the charge -1, r²SCAN+rVV10 has another shape or spin than HSE06, and rev-vdW-DF2 starts from that."]}}], "agreement_of_the_methods": "HSE06, r²SCAN+rVV10 and rev-vdW-DF2 agree on the sign of the formation energy from the elements, and span 0.24 eV, or 13% of the largest. HSE06, screened hybrid, r²SCAN+rVV10 and rev-vdW-DF2 disagree on its charge at mid-gap, though a level lies close to there. From the vacuum, the 4 functionals' (+1/0) levels span 0.30 eV, or 13% of HSE06's gap. From the vacuum, the 4 functionals' (0/-1) levels span 0.33 eV, or 15% of HSE06's gap.", "states": [{"charge": 1, "method": "HSE06", "net_spin_μB": 0, "structure": "One Au lies 0.99 Å beyond the sheet's outer plane of atoms, with 1 S at 2.36 Å and 2 Sn at 2.66 and 2.69 Å. The sheet bends by 0.2 Å across the cell.", "Bader_charges_e": ["Au -0.13"], "one_electron_levels_in_the_gap_eV": {"HSE06": ["1.81: empty, 41% on Sn, 35% on S, 24% on Au"], "r²SCAN+rVV10 with spin–orbit coupling": ["1.26 (×2): empty"]}, "charge_correction_eV": 0.54, "nearest_atoms": ["Au 0.00 0.00 2.57", "S 0.04 1.92 1.19", "Sn -1.84 -1.62 1.55", "Sn 1.91 -1.60 1.56", "S 0.04 -3.33 1.02", "Sn 0.04 0.98 -1.26", "S -1.89 -0.78 -0.82"]}, {"charge": 0, "method": "HSE06", "net_spin_μB": 1, "structure": "One Au lies 1.21 Å beyond the sheet's outer plane of atoms, with 1 S at 2.44 Å and 2 Sn at 2.74 Å. The sheet bends by 0.3 Å across the cell.", "largest_moments_μB": ["Au 0.35", "Sn 0.11", "Sn 0.11", "S 0.10", "S 0.07", "S 0.07"], "Bader_charges_e": ["Au -0.30"], "one_electron_levels_in_the_gap_eV": {"HSE06": ["0.90: up, filled, 36% on S, 33% on Sn, 32% on Au", "1.63: down, empty, 37% on Sn, 34% on S, 29% on Au"], "r²SCAN+rVV10 with spin–orbit coupling": ["0.64: filled", "1.20: empty"]}, "nearest_atoms": ["Au 0.00 0.00 2.89", "S 0.00 1.77 1.21", "Sn 1.95 -1.61 1.82", "Sn -1.95 -1.61 1.82", "S 0.00 -3.30 1.28"], "next_states_found": [{"higher_by_eV": {"HSE06": 0.12}, "net_spin_μB": 1, "structure": "One Au lies 1.91 Å beyond the sheet's outer plane of atoms, bridging two atoms, with 2 Sn at 2.65 and 2.92 Å."}]}, {"charge": -1, "method": "HSE06", "net_spin_μB": 0, "structure": "One Au lies 1.08 Å beyond the sheet's outer plane of atoms, in a hollow, with 1 S at 2.53 Å and 2 Sn at 2.67 Å. Of the host's atoms, these have drawn apart: S–Sn from 2.66 to 3.13 Å (×2). The sheet bends by 0.8 Å across the cell.", "Bader_charges_e": ["Au -0.47"], "one_electron_levels_in_the_gap_eV": {"HSE06": ["0.55: filled, 40% on Sn, 36% on S, 23% on Au"], "r²SCAN+rVV10 with spin–orbit coupling": ["0.41 (×2): filled"]}, "charge_correction_eV": 0.52, "nearest_atoms": ["Au 0.00 0.00 3.25", "S 0.00 1.94 1.63", "Sn -1.85 -1.79 2.57", "Sn 1.86 -1.79 2.57", "S 0.00 -3.48 1.84", "S -1.91 -0.95 0.10", "S 1.91 -0.95 0.10", "Sn 0.00 0.69 -0.63"], "next_states_found": [{"higher_by_eV": {"HSE06": 0.07}, "net_spin_μB": 0, "structure": "One Au lies 2.35 Å beyond the sheet's outer plane of atoms, bridging two atoms, with 2 Sn at 2.70 and 3.03 Å. Of the host's atoms, these have drawn apart: S–Sn from 2.57 to 3.11 Å."}]}], "lowest_neutral_shapes_of_the_search": [{"method": "r²SCAN+rVV10, roughly, in the small cell", "above_the_lowest_eV": 0.0, "net_spin_μB": 1, "structure": "One Au lies 1.24 Å beyond the sheet's outer plane of atoms, with 1 S at 2.42 Å and 2 Sn at 2.72 and 2.74 Å."}, {"method": "r²SCAN+rVV10, roughly, in the small cell", "above_the_lowest_eV": 0.1, "net_spin_μB": 1, "structure": "One Au lies 1.88 Å beyond the sheet's outer plane of atoms, bridging two atoms, with 2 Sn at 2.63 and 2.83 Å."}], "run_times": ["r²SCAN+rVV10 single point in our DFT code (48 atoms): 20 s on 4 vCPUs (AMD EPYC).", "r²SCAN+rVV10 rough relaxations of the search, up to eight in turn, in our DFT code, 19 runs (49 atoms): 41 to 7,770 s each on 4 vCPUs (AMD EPYC, Intel Xeon).", "relaxations with a learned potential, and not DFT (49 atoms): 2 s on one shared H100.", "relaxations with the learned potential PET-MAD, and not DFT (49 atoms): 111 s on 16 vCPUs (AMD EPYC).", "r²SCAN+rVV10 single point in our DFT code, 5 runs (100 to 101 atoms): 27 to 64 s each on 16 vCPUs (AMD EPYC, Intel Xeon).", "r²SCAN+rVV10 relaxation in our DFT code, 9 runs (101 atoms): 60 to 741 s each on 16 vCPUs (AMD EPYC, Intel Xeon).", "HSE06 single point in our DFT code (100 atoms): 14 s on one H100.", "HSE06 relaxation in our DFT code, 10 runs (101 atoms): 12 to 20 s each on one H200.", "HSE06 search for a lower electronic state in our DFT code, 3 runs (101 atoms): 26 to 32 s each on one H200.", "r²SCAN+rVV10 search for a lower electronic state in our DFT code, 4 runs (101 atoms): 171 to 317 s each on 16 vCPUs (AMD EPYC, Intel Xeon).", "screened hybrid single point in our DFT code (100 atoms): 29 s on one H100.", "screened hybrid single point with a search for a lower electronic state in our DFT code, 3 runs (101 atoms): 34 to 87 s each on one H200.", "rev-vdW-DF2 single point in our DFT code (100 atoms): 29 s on 16 vCPUs (AMD EPYC).", "rev-vdW-DF2 relaxation with a search for a lower electronic state in our DFT code, 3 runs (101 atoms): 84 to 341 s each on 16 vCPUs (AMD EPYC, Intel Xeon).", "r²SCAN+rVV10 spin–orbit single point in our DFT code (100 atoms): 15 s on one H200.", "r²SCAN+rVV10 spin–orbit single point with a search for a lower electronic state in our DFT code, 3 runs (101 atoms): 15 to 23 s each on one H200.", "HSE06 search for a lower electronic state in our DFT code (101 atoms): 2,885 s on 16 vCPUs (Intel Xeon)."]}